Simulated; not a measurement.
{"formula": "KAgTiTe3", "space_group": "P2_1/m", "property": "electric field gradients and quadrupole couplings", "method": {"name": "r²SCAN+rVV10", "program": "dft", "known_error": "In our tests on 74 crystals, 83 quadrupole couplings of various elements lay typically 10% from the measured ones, and within 25% four times in five, though small ones can be far off."}, "notes": ["The gradients are for atoms at rest. Vzz is the tensor's principal value of largest size. A coupling is the size of eQVzz/h, for the isotope's tabulated quadrupole moment Q (Stone, IAEA, INDC(NDS)-0833, 2021). A site's number counts its element's sites in the structure's order.", "Spin–orbit coupling is left out, which can move the gradients at and beside Te. In our tests it moved some heavy elements' by next to nothing, and Bi's in Bi₂Se₃ by over half.", "The remaining notes are on the crystal's structure and ground state.", "r²SCAN+rVV10 puts Cu's and Ag's filled d levels too high, so such a compound's gap is typically 0.6 to 1.1 eV too narrow, and can close."], "structure": {"cell": {"a": 8.59, "b": 4.081, "c": 10.514, "beta": 110.42}, "sites": [["K", "2e", 0.2547, 0.25, 0.2872], ["Ag", "2e", 0.0685, 0.25, 0.6021], ["Ti", "2e", 0.6981, 0.25, 0.1669], ["Te", "2e", 0.0957, 0.25, 0.8695], ["Te", "2e", 0.5464, 0.25, 0.8778], ["Te", "2e", 0.7209, 0.25, 0.4314]], "relaxed_in": "r²SCAN+rVV10", "starting_structure": "a calculated one, made by putting other elements into a structure from the Materials Project or the Crystallography Open Database and relaxing it with the learned potential PET-OMat"}, "values": {"sites": {"K": {"Vzz_1e21_V_per_m2": -0.53, "asymmetry": 0.44, "isotope": "39K", "quadrupole_coupling_size_MHz": 0.778, "highest_NQR_line_MHz": 0.402}, "Ag": {"Vzz_1e21_V_per_m2": -0.76, "asymmetry": 0.66}, "Ti": {"Vzz_1e21_V_per_m2": -2.5, "asymmetry": 0.05, "Vzz_axis": "at 15° to its shortest bond (to Te)", "isotope": "49Ti", "quadrupole_coupling_size_MHz": 15.0, "highest_NQR_line_MHz": 3.2}, "Te1": {"Vzz_1e21_V_per_m2": 13.4, "asymmetry": 0.69}, "Te2": {"Vzz_1e21_V_per_m2": -10.1, "asymmetry": 0.31}, "Te3": {"Vzz_1e21_V_per_m2": 17.9, "asymmetry": 0.62}}}, "ground_state": {"method": "r²SCAN+rVV10", "program": "dft", "energy_above_hull_meV_per_atom": 7, "magnetic_order": "none"}, "notes_on_the_results": {"notes": ["The remaining notes are on the crystal's structure and ground state.", "Spin–orbit coupling takes the ground state's density of states at the Fermi level from 0.00 to 0.05 per eV per atom."]}, "run_times": {"this_property": ["r²SCAN+rVV10 single point with electric field gradients, 2 runs (12 atoms): 29 s (240 k-points) and 55 s (540 k-points) on 16 vCPUs (Intel Xeon)."]}}